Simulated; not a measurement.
{"formula": "CsPuSnTe3", "space_group": "P2_1/m", "property": "refractive index and optical absorption", "method": {"name": "r²SCAN+rVV10 by independent particles, moved to HSE06's gap, without excitons, local fields, phonons or spin–orbit coupling", "program": "dft", "known_error": "In our test on PbTe, whose gap spin–orbit coupling nearly closes, this method falsely made it a solar cell of 28% efficiency."}, "notes": ["In a magnet one shift for all transitions is crude, and those within an ion's own shell, which colour many such crystals, are missing. With Pu, spin–orbit coupling could lower the edge by anything from almost nothing to about 1.2 eV, and no value from this spectrum is corrected for that. If p, d or f levels of Pu and Te form a band edge, spin–orbit coupling mixes them, which can brighten a weak or forbidden transition, though not one that parity forbids, and can shrink the spread between polarisations. r²SCAN+rVV10 misplaces the f levels of Pu, so the transitions from or to them are unreliable.", "Spin–orbit coupling, which is left out, splits a partly filled f shell, and may change the gap and this spectrum markedly.", "The onsets share the error of HSE06's gap. We have no test on such magnets, and in our tests on four magnetic dioxides of actinides HSE06 missed the measured gap by 0.3 eV on average.", "The remaining notes are on the crystal's structure and ground state.", "A partly filled 5f shell has several states in r²SCAN, and a calculation can end in one that is up to 0.1 eV per atom above the lowest, with another gap and another ranking of the magnetic orders.", "The ground state's two gaps alone don't show whether spin–orbit coupling has inverted the bands.", "With moments on an open 5f shell, the gap in r²SCAN+rVV10 was typically one to two thirds of HSE06's in our tests, both without spin–orbit coupling, which may narrow them.", "With spin–orbit coupling a gap in r²SCAN+rVV10 is usually too narrow, unless the bands are inverted, so it needn't be nearer the real one than the gap without.", "r²SCAN+rVV10 can choose the wrong magnetic order, or give one to a crystal that really has none."], "caution": "Some of these results are doubtful; see the notes after them.", "values": {"refractive_index_at_long_wavelengths": 2.75, "electronic_permittivity": 7.55, "refractive_index_at_589_nm": 3.34, "refractive_index_at_589_nm_by_polarisation": {"at 8° from c": 2.73, "nearly perpendicular to the bc plane": 3.05, "along b": 4.11}, "birefringence_at_long_wavelengths": 0.513, "birefringence_at_589_nm": 1.376, "abbe_number": null, "onset_of_direct_absorption_at_1_per_μm_eV": 1.58, "onset_above_band_gap_eV": 0.27, "onset_of_direct_absorption_at_10_per_μm_eV": 2.24, "direct_absorption_at_589_nm_per_μm": 9.2, "efficiency_of_an_ideal_solar_cell_0.5_μm_thick_by_direct_absorption_percent": 26.9}, "structure": {"cell": {"a": 9.731, "b": 4.464, "c": 12.211, "beta": 111.01}, "sites": [["Cs", "2e", 0.2233, 0.25, 0.2726], ["Pu", "2e", 0.6304, 0.25, 0.1594], ["Sn", "2e", 0.1285, 0.25, 0.5538], ["Te", "2e", 0.1239, 0.25, 0.7847], ["Te", "2e", 0.6094, 0.25, 0.8974], ["Te", "2e", 0.6595, 0.25, 0.4283]], "relaxed_in": "r²SCAN+rVV10", "starting_structure": "a calculated one from the Alexandria database"}, "ground_state": {"method": "r²SCAN+rVV10", "program": "dft", "energy_above_hull_meV_per_atom": 11, "magnetic_order": "ferromagnetic", "kind_of_order_is_decided_in_this_method": false}, "notes_on_the_results": {"notes": ["Spin–orbit coupling takes much of r²SCAN+rVV10's gap, so this spectrum, which lacks it, may be far from the real one.", "Every transition is moved up by 0.65 eV, which makes the least direct gap 1.33 eV, as in HSE06. The band gap in HSE06 is 1.31 eV, and without a phonon or the flip of a spin nothing is absorbed between the two.", "The transition across r²SCAN+rVV10's least direct gap, at Γ, is forbidden or nearly so: its Kane energy 2|p|²/m is under 0.01 eV. The first transition at that point whose mean Kane energy is 1 eV or more lies 0.87 eV higher.", "Some polarisation reaches 1 per μm at 1.45 eV, and at 1.74 eV all of them do, a spread of 0.28 eV. The first polarisation lies at 45° from c and the last at 16° from a, 83° apart. In between, the strongest absorption falls back to 0.84 per μm, at 1.55 eV.", "Up to 8 eV, the mean ε₂, smoothed by 0.1 eV, has peaks of 6.0 at 2.6 eV and 8.9 at 4.5 eV.", "Light of 589 nm lies above the direct gap, so the index there is the real part of a complex one, which we haven't tested and which can change fast with the wavelength. The mean index rises by 0.0578 from 656 to 486 nm, for an Abbe number of 40.4, which doesn't count, since the crystal absorbs at or near those wavelengths.", "Sunlight (AM1.5G) offers 35.6 mA/cm² above the band gap of 1.31 eV, of which a film 500 nm thick on a mirror, with no reflection at its front, absorbs 28.9. With only the radiative loss of a perfect absorber with that gap, a film's efficiency would be 26.9%.", "The remaining notes are on the crystal's structure and ground state.", "The ground state's moments on plutonium are the spins alone, without the orbital moments that spin–orbit coupling brings. The real moments on plutonium, and their order, may be quite different, or they may vanish.", "The magnetic order is undecided, since the states that were compared may fill their orbitals differently."]}, "run_times": {"this_property": ["HSE06 single point with band energies, 2 runs (12 atoms, 18 k-points, bands at 10 k-points, spin-polarised): 13 to 55 min each on 16 vCPUs (AMD EPYC).", "PBEsol+U single point, 2 runs (12 atoms, 8 k-points, spin-polarised): 10 to 30 s each on 4 vCPUs (AMD EPYC).", "PBEsol+U search for the lowest filling of the orbitals (12 atoms, 8 k-points, spin-polarised, light settings): 3.2 min on 4 vCPUs (AMD EPYC).", "r²SCAN+rVV10 single point with independent-particle optics, 2 runs (12 atoms, 72 k-points, spin-polarised): 83 s (1 k-point for the optics, 46 empty bands) and 30 min (107 empty bands, k·p interpolation between the k-points) on 16 vCPUs.", "Together these used 27 vCPU-hours."]}}